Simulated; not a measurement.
{"formula": "Cs2HgCdF6", "space_group": "Fm-3m", "property": "spin–orbit splittings at the band edges", "method": {"name": "r²SCAN with spin–orbit coupling", "program": "dft", "known_error": "In our tests on 11 semiconductors with no atom heavier than tellurium, r²SCAN's split-off energies were typically 5% under the measured ones (in Carrier and Wei, arXiv:cond-mat/0403409), while its gaps are usually too narrow, and its spin splittings have had only one test against measurement (Sakano et al., arXiv:1205.3005)."}, "notes": ["The bands, and so the gap, were made self-consistent with spin–orbit coupling, with no atom moved.", "The crystal has an inversion, which with time reversal keeps every level twofold, so no band's spins are split.", "The remaining notes are on the crystal's structure and ground state.", "The gap of a halide in r²SCAN is typically 25 to 35% too narrow, by our tests."], "values": {"r²SCAN_gap_without_the_coupling_eV": 2.45, "r²SCAN_gap_with_the_coupling_eV": 2.38, "valence_top_at": "Γ", "conduction_bottom_at": "Γ", "valence_spin_splitting_meV": 0, "valence_spin_splitting_coefficient_α_eV_Å": 0, "conduction_spin_splitting_meV": 0, "conduction_spin_splitting_coefficient_α_eV_Å": 0}, "structure": {"cell": {"a": 9.06}, "sites": [["Cs", "8c", 0.25, 0.25, 0.25], ["Hg", "4a", 0, 0, 0], ["Cd", "4b", 0.5, 0.5, 0.5], ["F", "24e", 0.2544, 0, 0]], "relaxed_in": "r²SCAN", "starting_structure": "a calculated one from the Alexandria database"}, "ground_state": {"method": "r²SCAN", "program": "dft", "energy_above_hull_meV_per_atom": 1, "magnetic_order": "none"}, "notes_on_the_results": {"notes": ["Without the coupling, neither edge is a threefold level that lies clear of the other bands, so no split-off energy is given."]}, "run_times": {"this_property": ["r²SCAN+SOC single point with band energies (10 atoms, 4×4×4 k-mesh, with a search for the band edges over many further k-points): 4 s on 16 vCPUs (AMD EPYC)."]}}